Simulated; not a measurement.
{"formula": "Rb2PtS2", "space_group": "Immm", "property": "lattice thermal conductivity", "of": {"temperature_K": 300}, "method": {"name": "the phonons' Boltzmann equation with three-phonon, four-phonon and isotope scattering, and wave-like tunnelling between branches, on forces from r²SCAN+rVV10", "program": "The DFT code, phono3py 4.13 and FourPhonon 1.3, with our own scripts for the force constants", "known_error": "In our test of r²SCAN near 300 K on 44 crystals that are bonded in three dimensions, it lay typically 13% above single crystals' measured values and 50% above polycrystals', and one in ten was off by a factor of 2."}, "notes": ["The conductivity is a mean over directions, for the perfect lattice as it is at 0 K, whether or not that survives to this temperature.", "The force constants were fitted to the forces in 138 randomly displaced supercells, with Born charges found by perturbation theory with r²SCAN.", "The strongest bonds set the cubic forces' share, which says little of a loosely held atom.", "The carriers' medians are weighted by the heat that each mode carries, and that of the free path needn't be the product of the other two. These medians follow whichever modes still carry the heat, so more scattering can raise them.", "The carriers' speed along a direction is only its part that way, and the figures that name no direction are of the mean.", "Branches are counted from the lowest at each wavevector.", "The phonons' mesh has 2,394 wavevectors, and a listed mode's share of the heat is that of all its equivalent wavevectors together. The modes nearest Γ also stand for the longer waves that the mesh misses, so their shares, and those of the lowest frequencies, depend on the mesh.", "Tunnelling between branches is in the conductivity, and is left out of the shares of the heat and of the medians.", "The grains' walls are taken to scatter every phonon. The values by axis within one grain include tunnelling.", "Wavevectors q are in the reciprocal axes of the conventional cell.", "The values leave out spin–orbit coupling.", "The remaining notes are on the crystal's structure and ground state.", "The gap in r²SCAN+rVV10 is typically 20 to 30% too narrow, by our tests."], "caution": "The crystal's structure or ground state is in some doubt; see the notes after the results.", "values": {"conductivity_W_per_m_K": 4.0, "conductivity_by_axis_W_per_m_K": {"a": 7.9, "b": 2.0, "c": 2.1}, "isotopically_pure_conductivity_W_per_m_K": 4.1, "conductivity_in_100_nm_grains_W_per_m_K": 2.9, "conductivity_by_axis_within_one_100_nm_grain_W_per_m_K": {"a": 5.9, "b": 1.3, "c": 1.4}, "frequency_below_which_heat_is_carried_in_100_nm_grains_cm-1": {"50%": 58, "90%": 148}, "percent_of_heat_by_the_lowest_three_branches_in_100_nm_grains": 59, "lattice_thermal_diffusivity_mm2_per_s": 2.7, "isochoric_heat_capacity_MJ_per_m3_K": 1.51, "heat_carriers": {"median_free_path_nm": 22, "median_speed_km_per_s": 2.2, "median_lifetime_ps": 11, "percent_of_heat_capacity_that_carries_half_the_heat": 2.6}, "heat_carriers_along_the_best_direction": {"median_speed_km_per_s": 2.2, "median_lifetime_ps": 8.6, "percent_of_heat_capacity_that_carries_half_the_heat": 2.6}, "heat_carriers_along_the_worst_direction": {"median_speed_km_per_s": 1.4, "median_lifetime_ps": 14, "percent_of_heat_capacity_that_carries_half_the_heat": 0.63}, "frequency_below_which_heat_is_carried_cm-1": {"50%": 50, "90%": 145}, "percent_of_heat_by_frequency_cm-1": {"0 to 20": 13, "20 to 40": 25, "40 to 60": 27, "60 to 80": 10, "80 to 100": 9, "100 to 120": 4, "120 to 140": 3, "140 to 160": 4, "160 to 180": 4, "over 180": 2}, "percent_of_heat_by_branch": {"1": 21, "2": 23, "3": 25, "4": 3, "5": 4, "6": 4, "7 to 15": 20}, "modes_that_carry_the_most_heat": [{"branch": 3, "at": "q = (1/19, 0, 0)", "equivalent_wavevectors": 2, "frequency_cm-1": 23, "speed_km_per_s": 4.8, "lifetime_ps": 120, "percent_of_heat": 3.4}, {"branch": 3, "at": "q = (1/19, 0, 1/7)", "equivalent_wavevectors": 4, "frequency_cm-1": 25, "speed_km_per_s": 4.3, "lifetime_ps": 54, "percent_of_heat": 2.1}, {"branch": 1, "at": "q = (0, 1/9, 1/7)", "equivalent_wavevectors": 4, "frequency_cm-1": 13, "speed_km_per_s": 1.8, "lifetime_ps": 200, "percent_of_heat": 1.5}, {"branch": 3, "at": "q = (0, 1/9, 0)", "equivalent_wavevectors": 2, "frequency_cm-1": 16, "speed_km_per_s": 3.1, "lifetime_ps": 100, "percent_of_heat": 1.4}, {"branch": 3, "at": "q = (2/19, 1/9, 1/7)", "equivalent_wavevectors": 8, "frequency_cm-1": 50, "speed_km_per_s": 4.2, "lifetime_ps": 22, "percent_of_heat": 1.3}, {"branch": 2, "at": "q = (1/19, 1/9, 0)", "equivalent_wavevectors": 4, "frequency_cm-1": 16, "speed_km_per_s": 2.2, "lifetime_ps": 110, "percent_of_heat": 1.2}, {"branch": 3, "at": "q = (0, 0, 1/7)", "equivalent_wavevectors": 2, "frequency_cm-1": 16, "speed_km_per_s": 3.4, "lifetime_ps": 82, "percent_of_heat": 1.2}, {"branch": 1, "at": "q = (1/19, 1/9, 1/7)", "equivalent_wavevectors": 8, "frequency_cm-1": 16, "speed_km_per_s": 1.8, "lifetime_ps": 79, "percent_of_heat": 1.1}], "heat_capacity_weighted_anharmonic_linewidth_percent_of_frequency": 1.9, "cubic_forces_at_classical_thermal_displacements_percent_of_harmonic": 20, "four_phonon_percent_of_heat_carrying_phonons_scattering": 10, "tunnelling_percent_of_conductivity": 2}, "structure": {"cell": {"a": 3.636, "b": 7.253, "c": 9.773}, "sites": [["Rb", "4i", 0, 0, 0.3083], ["Pt", "2b", 0, 0.5, 0.5], ["S", "4g", 0, 0.2106, 0]], "relaxed_in": "r²SCAN+rVV10", "starting_structure": "a measured one from the Crystallography Open Database"}, "ground_state": {"method": "r²SCAN+rVV10", "program": "dft", "energy_above_hull_meV_per_atom": 0, "magnetic_order": "none"}, "notes_on_the_results": {"notes": ["The conductivity would be 12% higher without four-phonon scattering, and 3% lower in the relaxation-time approximation.", "Our own correction for the longest sound waves, which phono3py's mesh samples poorly, gives 7% of the conductivity.", "By the fitted force constants, the lowest optical mode at Γ is 64 cm⁻¹, moving the atoms mostly along a, with 100% of its kinetic energy on Rb; and the lowest mode of the waves that double the cell, at the zone-boundary point q = (0, 0, 1), is 35 cm⁻¹, moving the atoms mostly along a, with 50% of its kinetic energy on Pt, 33% on Rb and 17% on S. Under 40 cm⁻¹ the fit can be off by tens of cm⁻¹, and can hide a weak instability. A mode can be low because its atoms are heavy, so these shares needn't show which atom is held most loosely.", "A separate calculation of its harmonic spectrum, by frozen waves, found no imaginary mode at its own wavevectors.", "The remaining notes are on the crystal's structure and ground state.", "Learned potentials relaxed some other structures of this formula and put them higher, and DFT didn't calculate them, so one may still be lower."]}, "run_times": {"this_property": ["Drawing of randomly displaced supercells: 1 s on 4 vCPUs (AMD EPYC).", "r²SCAN+rVV10 single point, 86 runs: from 7 s (30 atoms, 2×2×2 k-mesh) to 17 s (30 atoms, 3×3×3 k-mesh) on 16 vCPUs, summing to 13 min.", "r²SCAN+rVV10 single point, 56 runs: from 11 s (20 atoms, 12 k-points) to 20 s (20 atoms, 18 k-points) on 4 vCPUs (AMD EPYC), summing to 14 min.", "r²SCAN DFPT permittivity and Born charges with their ground state (5 atoms, 135 k-points, further k-points of its own for the field's response): 39 s on 4 vCPUs (AMD EPYC).", "phono3py and FourPhonon, phonon Boltzmann transport with three-phonon scattering and randomly sampled four-phonon processes, after a fit of force constants to given forces (5 atoms, 2,394 three-phonon q-points): 4.3 min on 16 vCPUs (AMD EPYC).", "Together these used 5.5 vCPU-hours."]}}